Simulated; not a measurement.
{"formula": "CoGa2Al", "space_group": "Cmcm", "property": "surface energy and work function", "of": {"face": "(0 1 0)", "termination": "Al, with 2 Ga at 0.81 Å beneath it as cut"}, "method": {"name": "r²SCAN on a slab", "program": "dft", "known_error": "In our r²SCAN tests on four faces of Fe and Ni, work functions were 0.25 to 1.0 eV too low, and Fe's mean surface energy matched measurement; other magnets' are untested."}, "notes": ["The slab was started in the crystal's magnetic order, and no other was tried at the face.", "The surface stress is rough: in our test on one face of a metal, it went from 0.8 to 1.9 N/m with the mesh and the thickness.", "The moments are sizes, for each element's outermost atoms, however deep those lie. Each is within a sphere whose radius is about 0.4 of its atom's shortest bond, so a change in that bond at the face changes the value by that alone.", "The cut breaks 32.5 Ga–Al (2.83 Å), 8.1 Co–Al (2.55 Å) and 8.1 Ga–Ga (2.57 Å) bonds per nm², for the two new faces together.", "The slab is bare and stoichiometric. A learned potential (PET-OMat) chose its cut and starting positions, from which r²SCAN relaxed it. A reconstruction may have been missed, and no other thickness was tried.", "The remaining notes are on the crystal's structure and ground state.", "r²SCAN puts the magnetic metals Cr, Fe and Co too low in energy beside many of their compounds, so one that has been made can seem unstable, most of all where that element is among its competing phases.", "r²SCAN can give a metal moments that are too large, or that the real one lacks, and can choose the wrong order."], "structure": {"cell": {"a": 3.064, "b": 9.016, "c": 8.043}, "sites": [["Co", "4c", 0, 0.235, 0.25], ["Ga", "8f", 0, 0.3619, 0.5395], ["Al", "4c", 0, 0.9522, 0.25]], "relaxed_in": "r²SCAN", "starting_structure": "a calculated one from the Alexandria database", "slab": {"atoms": 24, "thickness_A": 13.5, "surface_cell": {"a": 3.06, "b": 8.04, "gamma": 90.0}}}, "values": {"surface_energy_J_per_m2": 1.28, "work_function_eV": 4.44, "tensile_surface_stress_averaged_over_directions_N_per_m": 2.7, "outer_atoms_move_out_from_slab_middle_A": {"Al": -0.29}, "moment_within_spheres_of_topmost_atoms_μB": {"Co": 0.83}, "their_moment_within_spheres_in_the_crystal_μB": {"Co": 0.65}}, "ground_state": {"method": "r²SCAN", "program": "dft", "energy_above_hull_meV_per_atom": 87, "magnetic_order": "antiferromagnetic"}, "run_times": {"this_property": ["The learned potential PET-OMat, first guess at the structure, which DFT may not use (8 atoms): 9 s on 4 vCPUs (AMD EPYC).", "The learned potential PET-OMat, screening and relaxations of candidate slabs, 3 runs (at most 96 atoms): from 29 s (1 face) to 4.5 min (13 faces) on 16 vCPUs (AMD EPYC), summing to 5.7 min.", "r²SCAN relaxation in a fixed cell (32 atoms, 40 k-points, spin-polarised, cell with vacuum, 6 steps): 8 s on one H100 GPU.", "r²SCAN relaxation in a fixed cell (16 atoms, 144 k-points, spin-polarised, cell with vacuum, 4 steps): 64 s on 16 vCPUs (AMD EPYC).", "r²SCAN relaxation in a fixed cell (24 atoms, 60 k-points, spin-polarised, cell with vacuum, 6 steps): 5.9 min on 4 vCPUs (Intel Xeon 6975P-C).", "r²SCAN single point (32 atoms, 84 k-points, spin-polarised, cell with vacuum): 7 s on one H100 GPU.", "r²SCAN single point, 5 runs (spin-polarised): from 2.9 min (8 atoms, 2,916 k-points) to 11 min (24 atoms, 126 k-points, cell with vacuum) on 4 vCPUs (Intel Xeon), summing to 31 min.", "Together these used 4.2 vCPU-hours and 15 s of an H100.", "These runs were for 3 cuts of its faces together."]}}